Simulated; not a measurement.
{"formula": "Fe2B", "space_group": "I4/mcm", "property": "relaxed structure and ground state", "method": {"name": "revPBE+D3", "program": "dft", "in_general": "The crystal is relaxed with density functional theory in a plane-wave PAW code, using revPBE+D3, with spin. That is revPBE, a GGA functional, with the D3(BJ) correction for dispersion forces. DFT starts from a learned potential's guess (PET-MAD or PET-OMat) where that lies near the starting structure, and from the starting structure too where the guess goes far. A few collinear magnetic orders are tried wherever a moment survives, and the relaxation keeps the starting symmetry unless such an order lowers it. All this is at 0 K, for perfectly ordered crystals, without zero-point energy, spin–orbit coupling or a Hubbard U."}, "values": {"volume_Å3_per_atom": 8.68, "density_g_per_cm3": 7.81, "formation_energy_eV_per_atom": -0.369, "band_gap_eV": 0.0, "magnetic_order": "ferromagnetic", "net_spin_moment_μB_per_formula_unit": 3.51, "largest_atomic_spin_moment_μB": 1.8}, "structure": {"cell": {"a": 4.997, "c": 4.172}, "sites": [["Fe", "8h", 0.1657, 0.6657, 0], ["B", "4a", 0, 0, 0.25]], "relaxed_in": "revPBE+D3", "starting_structure": "a measured one from the Crystallography Open Database", "before_relaxation": {"space_group": "I4/mcm", "cell": {"a": 5.109, "c": 4.249}, "sites": [["Fe", "8h", 0.1661, 0.6661, 0], ["B", "4a", 0, 0, 0.25]]}}, "measured": ["Measured at an unlisted temperature: a = 5.109 Å and c = 4.249 Å (Anisotropy in single-crystal refractory compounds, Proceedings of an international symposium 1, 3, 1968; COD 1511153). The relaxed volume is 6.1% smaller. In the measured cell, the relaxed fractional coordinates put every atom within 0.01 Å of its measured place."], "notes_on_the_results": {"notes": ["Relaxed Fe₂B: space group I4/mcm, 6 atoms in the primitive cell, 8.68 Å³ per atom, 7.81 g/cm³", "Neighbours: Fe has 4 B at 2.14 Å and 11 Fe at 2.34 to 2.66 Å. B has 2 B at 2.09 Å and 8 Fe at 2.14 Å.", "Formation energy: −0.369 eV per atom, from ferromagnetic bcc Fe (space group Im-3m) and α-rhombohedral B (space group R-3m).", "Magnetism: ferromagnetic, with a net moment of 3.51 μB per formula unit (μ₀M = 1.571 T). The moments within atomic spheres, whose radii are about 0.4 of each atom's shortest bond and so grow with it, are Fe 1.80, B −0.11 μB.", "This is the lowest state found from 16 collinear starts. On the structure relaxed from parallel spins, rougher runs with fewer k-points give the states these energies in meV per Fe, by the share of Fe–Fe pairs that are opposed: parallel, 0; none at 2.34 Å, half at 2.40 Å, none at 2.64 Å and none at 3.73 Å, +75; none at 2.34 Å, none at 2.40 Å and all at 3.73 Å (1.8 μB on only half of the Fe), +88; none at 2.34 Å, half at 2.40 Å, half at 2.64 Å and all at 3.73 Å, +94; all at 2.34 Å, none at 2.40 Å, half at 2.64 Å and all at 3.73 Å (1.4 μB on Fe), +129. With each relaxed and with the full k-points, the best other state of short period lies 75 meV per Fe higher. An order that turns over less often, as with two layers up and two down, or unevenly, as with one spin in four, lies closer to parallel spins, at +69 meV per Fe with the full k-points, but isn't counted as the best other state. The list leaves out further states, from +138 up.", "Band gap (revPBE+D3): none, so it is a metal. The density of states at the Fermi level, averaged over about 0.1 eV, is 0.77 per eV per atom. Its spin polarisation is 20%, in favour of the minority spin."]}, "run_times": {"this_calculation": ["revPBE+D3 single point, 19 runs: from 4 s (6 atoms, 192 k-points, spin-polarised) to 18 s (12 atoms, 360 k-points, spin-polarised, light settings) on 4 vCPUs, summing to 2.4 min.", "revPBE+D3 single point, 3 runs (spin-polarised): from 5 s (12 atoms, 864 k-points) to 7 s (24 atoms, 392 k-points) on 16 vCPUs (AMD EPYC), summing to 17 s.", "revPBE+D3 relaxation (6 atoms, 9×9×9 k-mesh, spin-polarised, 8 steps): 11 s on 4 vCPUs (AMD EPYC).", "revPBE+D3 relaxation, 3 runs (spin-polarised): from 6 s (12 atoms, 360 k-points, 7 steps) to 14 s (12 atoms, 360 k-points, 8 steps) on 16 vCPUs (AMD EPYC), summing to 32 s.", "revPBE+D3 single point (6 atoms, 9×9×9 k-mesh, spin-polarised, light settings): 47 s on 4 vCPUs (AMD EPYC).", "revPBE+D3 single point (6 atoms, 9×9×9 k-mesh, spin-polarised, light settings): 16 s on 16 vCPUs (AMD EPYC).", "revPBE+D3 single point with band energies (6 atoms, 12×12×12 k-mesh, bands at 349 k-points, spin-polarised): 12 s on 4 vCPUs (AMD EPYC).", "s-dftd3, D3 dispersion energies at several volumes (6 atoms): 1 s on 4 vCPUs (AMD EPYC).", "Together these used 32 vCPU-minutes."]}}